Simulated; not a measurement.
{"formula": "NbS2", "space_group": "P1", "property": "orbital make-up of the electronic states", "method": {"name": "r²SCAN+rVV10, with Löwdin's projections of the states", "program": "our DFT code", "known_error": "In our tests on 61 crystals, our DFT code and VASP agreed within 0.05 eV on a centre and 1 point on a share nine times in ten, but another choice of orbitals often changes a share by 10 to 60% of itself, and typically moves a centre by 0.1 eV, or by 0.3 for an early metal's d and 0.7 for a metal's p."}, "notes": ["Our DFT code projects the states on free atoms' orbitals, made orthogonal by Löwdin's method, and our own script averages over energy, so counts and shares are approximate.", "A shell's centre is the mean energy of the middle 80% of its filled states, over all its element's atoms, and its marks are the means around their 10% and 90% points. Its count includes its share of the bonds, so a formally empty shell has one too.", "Energies are from the Fermi level, and states are counted down to −17 eV. A shell may have gaps between its marks, so its centre is a mean and needn't be a level. Weight in a distant band can pull a mark far out, and the centre too.", "Densities of states are of both spins, and are converged to about 5%, except beside narrow peaks and in dips. Those at the Fermi level are averaged over about 0.1 eV, so beside a steep edge they take in its tail.", "The rest of the states lies in shells that aren't named, such as most elements' outer s, or in no orbital, as between the atoms. Most metals' empty p shells aren't projected on, so their neighbours' counts and shares take in part of that weight.", "The remaining notes are on the crystal's structure and ground state.", "r²SCAN+rVV10 can give a metal moments that are too large, or that the real one lacks, and can choose the wrong order."], "caution": "The crystal's structure or ground state is in some doubt; see the notes after the results.", "structure": {"cell": {"a": 3.362, "b": 3.36, "c": 18.369, "alpha": 84.68, "beta": 89.92, "gamma": 60.01}, "sites": [["Nb", "1a", 0, 0, 0], ["Nb", "1a", 0.2126, 0.5554, 0.6661], ["Nb", "1a", 0.446, 0.1077, 0.332], ["S", "1a", 0.519, -0.0554, 0.5823], ["S", "1a", 0.306, 0.3895, 0.9159], ["S", "1a", 0.9067, 0.1658, 0.7502], ["S", "1a", 1.0831, 0.8322, 0.2472], ["S", "1a", 1.1386, 0.7183, 0.417], ["S", "1a", 0.6937, 0.6108, 0.0839]], "relaxed_in": "r²SCAN+rVV10", "starting_structure": "a calculated one from the Materials Project"}, "values": {"filled_shells": {"Nb 4d": {"electrons_per_atom": 4.0, "centre_eV": null, "lower_mark_eV": null, "upper_mark_eV": -0.5}, "S 3p": {"electrons_per_atom": 4.4, "centre_eV": -3.5, "lower_mark_eV": -5.4, "upper_mark_eV": -1.6}}, "states_at_the_fermi_level_per_eV_per_atom": 0.49, "mean_states_per_eV_per_atom_in_ranges_from_the_fermi_level": {"−1.5 to 0 eV": 0.32, "−0.3 to 0 eV": 0.37, "0 to 0.3 eV": 0.64, "0 to 1.5 eV": 0.44}, "shares_at_the_fermi_level_percent": {"Nb 4d": 71, "S 3p": 25, "the rest": 4}, "states_at_the_fermi_level_per_eV_per_atom_of_its_element": {"Nb 4d": 1.05, "S 3p": 0.18}}, "ground_state": {"method": "r²SCAN+rVV10", "program": "our DFT code", "energy_above_hull_meV_per_atom": 32, "magnetic_order": "antiferromagnetic"}, "notes_on_the_results": {"notes": ["Part of Nb 4d lies far down, among the s bands, which pull its lower mark down to −9.6 eV, and can pull its centre too, which comes out at −3.69 eV, so neither is given as a value.", "Within 1.5 eV of the Fermi level the density of states, per eV and atom and averaged over about 0.1 eV, is highest (0.69) at +0.20 eV. It stays above half of that from −0.68 to +0.42 eV. Within 1.5 eV of the Fermi level it is lowest (0.22) at −1.15 eV.", "The remaining notes are on the crystal's structure and ground state.", "The crystal's relaxation moved far from the starting structure.", "The crystal's structure is within 0.1 Å of space group R3m.", "The crystal lies 32 meV per atom above another structure of this formula, one from the Materials Project in space group P6_3/mmc."]}, "run_times": {"this_property": ["Our DFT code, r²SCAN+rVV10 single point with density of states (36 atoms, 99 k-points, 480-point k-mesh for the density of states, spin-polarised): 27 min on 16 vCPUs (AMD EPYC)."]}}